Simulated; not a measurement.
{"formula": "KLaSiSe4", "space_group": "P2_1", "property": "large polarons", "method": {"name": "r²SCAN+rVV10, by Fröhlich's model and Feynman's solution of it, from the band masses, the Born charges and the vibrations at Γ, with the response to a field in r²SCAN", "program": "dft", "known_error": "In our tests on six simple semiconductors and halides, the electrons' coupling lay within 20% of the value that follows from measurements in five (listed by Devreese, arXiv:cond-mat/0004497) and was half of it in CuCl (whose measured phonon we took from memory), and holes, edges of d or f bands and compounds of Pb, Bi or Po weren't tested."}, "notes": ["Spin–orbit coupling is left out. Where an edge is made of the levels of Se, other than s levels, it can change that carrier's mass severalfold, and the other values change with the mass.", "Masses are in electron masses, at the polar phonons' energy from each band edge, and α is the Fröhlich coupling. The model leaves out short-range forces, which can trap a carrier whatever its α.", "Here k is in the reciprocal vectors of the cell that is given.", "The remaining notes are on the crystal's structure and ground state.", "The gap in r²SCAN+rVV10 is typically 20 to 30% too narrow, by our tests."], "structure": {"cell": {"a": 6.812, "b": 6.967, "c": 8.915, "beta": 107.93}, "sites": [["K", "2a", 0.2325, 0, 0.4342], ["La", "2a", 0.2688, 0.0103, 0.947], ["Si", "2a", 0.2877, 0.4829, 0.1892], ["Se", "2a", 0.0922, 0.4814, 0.3506], ["Se", "2a", 0.099, 0.449, 0.9305], ["Se", "2a", 0.4769, 0.7411, 0.7611], ["Se", "2a", 0.4883, 0.75, 0.2269]], "relaxed_in": "r²SCAN+rVV10", "starting_structure": "a calculated one from the Materials Project"}, "values": {"electron_frohlich_coupling": 3.04, "electron_polaron_binding_meV": 64, "electron_polaron_mass_m_e": 2.6, "hole_frohlich_coupling": 2.69, "hole_polaron_binding_meV": 58, "hole_polaron_mass_m_e": 1.7, "mean_longitudinal_polar_phonon_meV": 20}, "ground_state": {"method": "r²SCAN+rVV10", "program": "dft", "energy_above_hull_meV_per_atom": 0, "magnetic_order": "none"}, "notes_on_the_results": {"notes": ["ε∞ is 5.05 and ε₀ is 10.6, and 1/ε∞ − 1/ε₀, as a mean over directions, is 0.101. The longitudinal polar modes that screen most lie between 8 and 53 meV. One mean stands for them only roughly.", "Electrons, at a point near k = (0.44, 0, −0.17): the conductivity mass is 1.2, and α uses ⟨√m⟩² = 1.3. Summed over the polar modes, α is 3.04, and with a mean phonon of 20 meV the length √(ħ/2mω) is 12.2 Å. The polaron is bound by 63.8 meV, and its mass is 2.6. With the band's anisotropy, the coupling adds to the polaron's mass, to first order, as α = 3.57 would in a round band. By direction and band, the masses run from about 0.74 to 4.2 or more, so one mass stands for them only roughly.", "Holes, at Γ: the conductivity mass is 0.60, and α uses ⟨√m⟩² = 1.1. Summed over the polar modes, α is 2.69, and with a mean phonon of 21 meV the length √(ħ/2mω) is 13.0 Å. The polaron is bound by 58.4 meV, and its mass is 1.7. With the band's anisotropy, the coupling adds to the polaron's mass, to first order, as α = 4.77 would in a round band. By direction and band, the masses run from about 0.20 to 9.2 or more, so one mass stands for them only roughly. The band is no ellipsoid, and by a rough estimate its warping could change the polaron's mass by a tenth to a fifth.", "Each band within 0.12 eV of an edge is calculated out to 0.4 Å⁻¹ from it, and interpolated smoothly between the calculated directions. The conductivity mass is from the carriers' mean squared speed in those bands, by Boltzmann's weights. Their kT is set to two fifths of the phonons' energy, so that a parabolic band's current would be carried at that energy.", "For the coupling and the range of masses, a band is taken as a parabola in each direction, which understates α and the polaron's mass where it flattens further out. Where it doesn't reach the phonons' energy, the parabola is fitted where it comes nearest to that, and is rough. In the coupling, a split-off band counts by its Boltzmann factor at 300 K, or is left out if it's over 0.04 eV away and flat in some direction. A polaron's mass is the conductivity mass times the factor that Feynman's whole solution gives for the ellipsoid that best fits its band."]}, "run_times": {"this_property": ["r²SCAN+rVV10 finite-difference Γ-point phonons with their ground state (14 atoms, 40 k-points): 3.6 min on 16 vCPUs (AMD EPYC).", "r²SCAN DFPT permittivity and Born charges with their ground state (14 atoms, 40 k-points, further k-points of its own for the field's response): 36 s on 16 vCPUs (AMD EPYC).", "r²SCAN+rVV10 single point with band energies, 3 runs (14 atoms, 24 k-points): from 10 s (bands at 20 k-points) to 33 s (bands at 105 k-points) on 16 vCPUs (AMD EPYC), summing to 76 s.", "r²SCAN+rVV10 single point with band energies, 4 runs (14 atoms, 24 k-points): from 16 s (bands at 1 k-point) to 27 s (bands at 10 k-points) on 4 vCPUs (AMD EPYC), summing to 88 s.", "r²SCAN+rVV10 single point with band energies, 6 runs (14 atoms, 24 k-points): from 27 s (bands at 10 k-points) to 4.0 min (bands at 169 k-points) on 4 vCPUs (Intel Xeon), summing to 7.2 min.", "Together these used 2.0 vCPU-hours."]}}